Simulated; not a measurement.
{"material": "Tl on AlP(001)", "family": "semiconductors under one contact", "design": {"semiconductor": "AlP", "face": "(001)", "contact": "Tl"}, "name": "Tl on AlP(001)", "semiconductor": "AlP", "semiconductor_face": "(001)", "contact": "Tl", "contact_structure": "hcp", "contact_space_group": "P6_3/mmc", "spin": "none, so any magnetic order is left out", "terminating_element": null, "segregated_element": null, "method": "Periodic cells of alternating semiconductor and contact, each with two interfaces and its own orientation of the contact, which takes the strain. The learned potential PET-MAD chose each cell's endings and arrangement. Our DFT code then relaxed all but the semiconductor's middle in r²SCAN (PAW, 480 eV). A barrier joins r²SCAN's Fermi level to the bulk's HSE06 band edges through the electrostatic potential in that middle, with spin–orbit coupling in the valence edge. It and the interface energy are means of the cell's two interfaces. The interface energy is against the bulk semiconductor and the strained contact, whose strain energy is the learned potential's, at the chemical potentials given, which are in the middle of any range that is left free, and against the pure element for any added atoms. That with no reservoir has each cell at the potentials that favour it least, of those that the two crystals allow. A relaxation has settled once its forces are under 0.12 eV/Å and the next step promises under 0.03 eV, or once they are under 0.35 eV/Å and two steps have gained under 0.03 eV.", "check_against_measurements": {"summary": "The calculated electron barriers were compared with 84 published values, for cleanly laid metals and a few silicides on 16 semiconductors, and their difference between two semiconductors under one contact was 0.42 eV off (root mean square), or 0.38 eV without two partly finished cases. Diamond, SiC, GaN and ZnO were then set aside, as their barriers had been 0.6 to 1.2 eV off in separate checks of changing the contact, and on the other eleven it was 0.30 eV off, against 0.58 eV for predicting none, with barriers that were 0.16 eV too low on average, and nearly 0.4 eV on ZnS, ZnTe and CdTe. The difference between two contacts on one III–V crystal was worse than predicting none, and so was that between two nitrides or other such compounds on Si or Ge. On Ge, counting a later comparison, six of the seven contacts that were calculated under 0.35 eV measure 0.49 to 0.60. The ordered alloys, InAs, GaSb, AlSb, AlP, BP, BAs, BeTe, CdSe, the polar faces of CdS, compound contacts on any of these but Si and Ge, hole barriers, interface energies and the effect of changing the face are unchecked.", "properties": {"electron barrier": {"bar": "missed, with an error in a change of 0.42 eV, against a bar of 0.40 and 1.50 for predicting no change, once two partly finished cases are counted", "least_change_taken_as_resolved": "0.45 eV"}}, "failed": {"a barrier's change between two contacts on one III–V crystal": "an error in a change of 0.22 eV, against a bar of 0.40 and 0.17 for predicting no change", "a barrier's change between two nitrides or other such compounds on Si or Ge": "an error in a change of 0.36 eV, against a bar of 0.40 and 0.26 for predicting no change"}}, "notes": ["every interface is clean and at 0 K; the search lets the outer 3 to 4 Å of each crystal mix, which for a reactive metal can take up most or all of the contact, as that may be only 11 Å thick", "the search is short and can miss the lowest arrangement, and the barriers have no image lowering or band bending", "the k-mesh is shifted to leave out the zone's centre, so states at a band's very edge aren't sampled; a negative barrier means that the Fermi level lies in the band, and its size is rough", "VASP supplied the band edges' small steps from the k-mesh to the true extrema, and the spin–orbit shift"], "caution": "Some of these results are doubtful; see the notes after them.", "electron_barrier_eV": 1.0, "hole_barrier_eV": 1.26, "hse06_band_gap_eV": 2.26, "interface_energy_J_per_m2": 1.09, "interface_energy_with_no_reservoir_J_per_m2": 1.37, "values_are": "means over the cells", "cells_without_a_result": 0, "barrier_standard_error_eV": 0.1, "barrier_standard_error_is": "from the 0.14 eV by which such a contact's cells usually scatter", "chemical_potentials_against_the_elements_eV": {"Al": -0.75, "P": -0.75, "Tl": 0.0}, "cells": [{"contact_face": "(10-10)", "contact_strains_percent": [3.2, -1.8], "area_angstrom2": 59.9, "formula": "Al32P35Tl27", "electron_barrier_eV": 1.02, "hole_barrier_eV": 1.23, "interface_energy_J_per_m2": 1.11, "rough_electron_barriers_at_the_semiconductors_upper_and_lower_faces_from_the_field_in_its_middle_eV": [1.15, 0.9], "k_mesh": [6, 2, 1], "largest_force_eV_per_angstrom": 0.063, "relaxation_settled": true, "thickest_mixed_layer_angstrom": 0.0, "contact_atoms": 27, "contact_atoms_over_3.6_angstrom_from_the_semiconductors": 18, "structure_from_the_learned_potential": {"lattice_angstrom": [[3.869, 3.869, 0.0], [-7.738, 7.738, 0.0], [-4.642, 1.071, 37.282]], "species": ["Tl", "Tl", "Tl", "Tl", "Tl", "Tl", "Tl", "P", "P", "P", "Tl", "Al", "Al", "Al", "Al", "P", "P", "P", "P", "Al", "Al", "Al", "Al", "P", "P", "P", "P", "Al", "Al", "Al", "Al", "P", "P", "P", "P", "Al", "Al", "Al", "Al", "P", "P", "P", "P", "Al", "Al", "Al", "Al", "P", "P", "P", "P", "Al", "Al", "Al", "Al", "P", "P", "P", "P", "Al", "Al", "Al", "Al", "P", "P", "P", "P", "Al", "Al", "Al", "Al", "P", "P", "P", "P", "Tl", "Tl", "Tl", "Tl", "Tl", "Tl", "Tl", "Tl", "Tl", "Tl", "Tl", "Tl", "Tl", "Tl", "Tl", "Tl", "Tl", "Tl", "Tl"], "cartesian_positions_angstrom": [[2.078, 3.21, -15.273], [-0.501, 5.984, -14.745], [-3.569, 8.815, -13.8], [-1.121, 7.877, -11.881], [-6.263, 7.651, -12.079], [-1.655, 3.909, -11.911], [1.734, 3.808, -11.919], [-0.0, 5.822, -10.377], [-3.745, 6.151, -10.377], [-0.114, 1.784, -10.436], [-3.843, 8.997, -10.31], [-1.87, 5.824, -8.939], [1.895, 5.809, -8.964], [1.577, 1.906, -8.859], [-5.433, 5.82, -8.818], [-1.888, 7.74, -7.517], [-1.932, 3.872, -7.567], [1.908, 3.864, -7.573], [-5.83, 7.735, -7.505], [-0.044, -0.015, -6.15], [-0.015, 3.874, -6.169], [-3.827, 3.865, -6.147], [-3.851, 7.756, -6.152], [0.0, 1.935, -4.788], [0.0, 5.804, -4.788], [-3.869, 5.804, -4.788], [-3.869, 9.673, -4.788], [-1.935, 9.673, -3.42], [1.935, 1.935, -3.42], [1.935, 5.804, -3.42], [-1.935, 5.804, -3.42], [-5.804, 7.738, -2.052], [1.935, 3.869, -2.052], [-1.935, 3.869, -2.052], [-1.935, 7.738, -2.052], [-3.869, 3.869, -0.684], [-3.869, 7.738, -0.684], [0.0, 0.0, -0.684], [0.0, 3.869, -0.684], [-3.869, 5.804, 0.684], [-3.869, 9.673, 0.684], [0.0, 1.935, 0.684], [0.0, 5.804, 0.684], [1.935, 5.804, 2.052], [-1.935, 5.804, 2.052], [-5.804, 5.804, 2.052], [1.935, 1.935, 2.052], [-1.935, 3.869, 3.42], [-1.935, 7.738, 3.42], [-5.804, 7.738, 3.42], [1.935, 3.869, 3.42], [0.0, 0.0, 4.788], [0.0, 3.869, 4.788], [-3.869, 3.869, 4.788], [-3.869, 7.738, 4.788], [-0.021, 1.95, 6.167], [0.021, 5.786, 6.168], [-3.88, 5.789, 6.144], [-3.86, 9.69, 6.146], [1.939, 2.02, 7.499], [-1.941, 5.724, 7.498], [-1.933, 9.676, 7.538], [1.935, 5.793, 7.599], [-5.764, 7.833, 8.815], [-1.974, 7.655, 8.812], [-1.982, 3.858, 8.982], [1.979, 3.864, 9.005], [-3.869, 7.734, 10.223], [-0.143, 7.663, 10.286], [-7.58, 7.789, 10.301], [-0.017, 3.845, 10.343], [-4.612, 5.8, 11.547], [-3.056, 9.656, 11.583], [0.132, 1.917, 11.787], [-0.196, 5.788, 11.756], [1.886, 3.989, 13.124], [-2.022, 3.537, 13.201], [-2.261, 7.137, 13.372], [-5.877, 7.867, 13.567], [-4.59, 10.45, 15.851], [-2.408, 8.18, 16.675], [0.284, 5.457, 16.101], [-0.258, 2.205, 16.101], [-3.072, 4.924, 16.343], [-5.803, 7.758, 17.532], [-3.498, 9.268, 19.738], [1.997, 3.833, 18.678], [-0.812, 6.569, 19.118], [-7.026, 9.0, 20.448], [-1.436, 3.329, 18.951], [-4.047, 5.927, 19.537], [-4.633, 10.472, 22.567], [0.686, 4.851, 21.558], [-1.868, 7.526, 22.27]]}, "structure_relaxed_in_r2scan": {"lattice_angstrom": [[3.869, 3.869, 0.0], [-7.738, 7.738, 0.0], [-4.651, 1.069, 37.417]], "species": ["Tl", "Tl", "Tl", "Tl", "Tl", "Tl", "Tl", "P", "P", "P", "Tl", "Al", "Al", "Al", "Al", "P", "P", "P", "P", "Al", "Al", "Al", "Al", "P", "P", "P", "P", "Al", "Al", "Al", "Al", "P", "P", "P", "P", "Al", "Al", "Al", "Al", "P", "P", "P", "P", "Al", "Al", "Al", "Al", "P", "P", "P", "P", "Al", "Al", "Al", "Al", "P", "P", "P", "P", "Al", "Al", "Al", "Al", "P", "P", "P", "P", "Al", "Al", "Al", "Al", "P", "P", "P", "P", "Tl", "Tl", "Tl", "Tl", "Tl", "Tl", "Tl", "Tl", "Tl", "Tl", "Tl", "Tl", "Tl", "Tl", "Tl", "Tl", "Tl", "Tl", "Tl"], "cartesian_positions_angstrom": [[2.059, 3.061, -15.343], [-0.367, 5.953, -14.762], [-3.706, 8.683, -13.723], [-1.079, 7.999, -11.891], [-6.414, 7.678, -12.016], [-1.623, 3.947, -11.919], [1.713, 3.818, -11.879], [-0.006, 5.876, -10.384], [-3.724, 6.155, -10.322], [-0.143, 1.854, -10.393], [-3.85, 8.921, -10.344], [-1.862, 5.845, -8.919], [1.872, 5.825, -8.945], [1.622, 1.892, -8.886], [-5.502, 5.808, -8.859], [-1.884, 7.748, -7.495], [-1.928, 3.883, -7.552], [1.913, 3.858, -7.578], [-5.832, 7.728, -7.511], [-0.039, -0.012, -6.158], [-0.007, 3.868, -6.169], [-3.829, 3.871, -6.141], [-3.857, 7.75, -6.159], [0.0, 1.935, -4.788], [0.0, 5.804, -4.788], [-3.869, 5.804, -4.788], [-3.869, 9.673, -4.788], [-1.935, 9.673, -3.42], [1.935, 1.935, -3.42], [1.935, 5.804, -3.42], [-1.935, 5.804, -3.42], [-5.804, 7.738, -2.052], [1.935, 3.869, -2.052], [-1.935, 3.869, -2.052], [-1.935, 7.738, -2.052], [-3.869, 3.869, -0.684], [-3.869, 7.738, -0.684], [0.0, 0.0, -0.684], [0.0, 3.869, -0.684], [-3.869, 5.804, 0.684], [-3.869, 9.673, 0.684], [0.0, 1.935, 0.684], [0.0, 5.804, 0.684], [1.935, 5.804, 2.052], [-1.935, 5.804, 2.052], [-5.804, 5.804, 2.052], [1.935, 1.935, 2.052], [-1.935, 3.869, 3.42], [-1.935, 7.738, 3.42], [-5.804, 7.738, 3.42], [1.935, 3.869, 3.42], [0.0, 0.0, 4.788], [0.0, 3.869, 4.788], [-3.869, 3.869, 4.788], [-3.869, 7.738, 4.788], [-0.024, 1.948, 6.166], [0.018, 5.788, 6.166], [-3.881, 5.791, 6.144], [-3.864, 9.686, 6.146], [1.934, 2.005, 7.495], [-1.941, 5.727, 7.492], [-1.937, 9.675, 7.529], [1.93, 5.792, 7.589], [-5.777, 7.818, 8.817], [-1.974, 7.659, 8.806], [-1.982, 3.862, 8.964], [1.974, 3.857, 8.98], [-3.871, 7.734, 10.206], [-0.136, 7.676, 10.265], [-7.608, 7.778, 10.29], [-0.014, 3.838, 10.317], [-4.634, 5.811, 11.542], [-3.052, 9.647, 11.588], [0.101, 1.924, 11.763], [-0.172, 5.778, 11.719], [1.808, 4.074, 13.194], [-2.015, 3.574, 13.184], [-2.242, 7.177, 13.362], [-5.797, 7.988, 13.49], [-4.411, 10.391, 15.839], [-2.393, 8.141, 16.766], [0.215, 5.499, 16.186], [-0.296, 2.242, 15.923], [-3.182, 4.969, 16.134], [-5.835, 7.928, 17.696], [-3.422, 9.378, 19.92], [2.016, 3.849, 18.584], [-0.778, 6.531, 19.234], [-7.014, 9.087, 20.582], [-1.439, 3.267, 18.969], [-3.982, 5.952, 19.432], [-4.51, 10.431, 22.767], [0.695, 4.59, 21.631], [-1.796, 7.335, 22.302]]}}, {"contact_face": "(10-10)", "contact_strains_percent": [-2.1, -6.8], "area_angstrom2": 89.8, "formula": "Al48P52Tl41", "electron_barrier_eV": 0.97, "hole_barrier_eV": 1.29, "interface_energy_J_per_m2": 1.07, "k_mesh": [4, 4, 1], "largest_force_eV_per_angstrom": 0.061, "relaxation_settled": true, "thickest_mixed_layer_angstrom": 0.2, "contact_atoms": 41, "contact_atoms_over_3.6_angstrom_from_the_semiconductors": 27, "structure_from_the_learned_potential": {"lattice_angstrom": [[3.869, 7.738, 0.0], [-7.738, 7.738, 0.0], [-0.742, -7.731, 37.492]], "species": ["Tl", "Tl", "Tl", "Tl", "Tl", "Tl", "Tl", "Tl", "Tl", "Tl", "Tl", "Tl", "Tl", "Tl", "P", "P", "P", "P", "Tl", "Al", "Al", "Al", "Al", "Al", "Al", "P", "P", "P", "P", "P", "P", "Al", "Al", "Al", "Al", "Al", "Al", "P", "P", "P", "P", "P", "P", "Al", "Al", "Al", "Al", "Al", "Al", "P", "P", "P", "P", "P", "P", "Al", "Al", "Al", "Al", "Al", "Al", "P", "P", "P", "P", "P", "P", "Al", "Al", "Al", "Al", "Al", "Al", "P", "P", "P", "P", "P", "P", "Al", "Al", "Al", "Al", "Al", "Al", "P", "P", "P", "P", "P", "P", "Al", "Al", "Al", "Al", "Al", "Al", "P", "P", "P", "P", "P", "P", "Al", "Al", "Al", "Al", "Al", "Al", "P", "P", "P", "P", "P", "P", "Tl", "Tl", "Tl", "Tl", "Tl", "Tl", "Tl", "Tl", "Tl", "Tl", "Tl", "Tl", "Tl", "Tl", "Tl", "Tl", "Tl", "Tl", "Tl", "Tl", "Tl", "Tl", "Tl", "Tl", "Tl", "Tl"], "cartesian_positions_angstrom": [[-4.933, 9.574, -15.072], [3.429, 8.064, -15.533], [-2.804, 5.311, -14.605], [-1.945, 11.334, -14.935], [0.407, 6.557, -14.687], [-0.108, 3.36, -14.379], [-5.434, 6.828, -13.383], [0.668, 9.628, -13.373], [-2.532, 8.428, -12.873], [-5.344, 11.342, -12.025], [3.437, 7.871, -12.148], [-1.805, 11.732, -11.558], [-1.71, 4.194, -11.464], [0.18, 6.916, -11.267], [-3.82, 9.421, -10.346], [0.056, 9.622, -10.34], [0.03, 2.154, -10.357], [-4.265, 13.493, -10.35], [-3.745, 6.587, -10.12], [-1.89, 9.634, -8.96], [-5.793, 9.672, -8.985], [-1.878, 1.94, -8.947], [1.689, 5.804, -8.787], [-2.446, 13.54, -8.861], [-1.167, 5.819, -8.759], [-1.909, 7.733, -7.525], [-5.843, 7.74, -7.566], [-1.942, 11.604, -7.591], [-1.909, 3.891, -7.568], [1.935, 7.782, -7.504], [-5.801, 11.558, -7.513], [-0.014, 0.007, -6.139], [0.005, 3.851, -6.151], [0.019, 7.752, -6.132], [0.009, 11.631, -6.191], [-3.88, 7.72, -6.172], [-3.862, 11.602, -6.161], [0.0, 1.935, -4.788], [0.0, 5.804, -4.788], [0.0, 9.673, -4.788], [-3.869, 5.804, -4.788], [-3.869, 9.673, -4.788], [-3.869, 13.542, -4.788], [-5.804, 5.804, -3.42], [-5.804, 9.673, -3.42], [1.935, 5.804, -3.42], [1.935, 9.673, -3.42], [-1.935, 5.804, -3.42], [-1.935, 9.673, -3.42], [-5.804, 7.738, -2.052], [-5.804, 11.608, -2.052], [1.935, 7.738, -2.052], [-1.935, 3.869, -2.052], [-1.935, 7.738, -2.052], [-1.935, 11.608, -2.052], [0.0, 11.608, -0.684], [-3.869, 7.738, -0.684], [-3.869, 11.608, -0.684], [0.0, 0.0, -0.684], [0.0, 3.869, -0.684], [0.0, 7.738, -0.684], [-3.869, 5.804, 0.684], [-3.869, 9.673, 0.684], [-3.869, 13.542, 0.684], [0.0, 1.935, 0.684], [0.0, 5.804, 0.684], [0.0, 9.673, 0.684], [1.935, 9.673, 2.052], [-1.935, 5.804, 2.052], [-1.935, 9.673, 2.052], [-1.935, 13.542, 2.052], [-5.804, 9.673, 2.052], [1.935, 5.804, 2.052], [-1.935, 3.869, 3.42], [-1.935, 7.738, 3.42], [-1.935, 11.608, 3.42], [-5.804, 7.738, 3.42], [-5.804, 11.608, 3.42], [1.935, 7.738, 3.42], [0.0, 0.0, 4.788], [0.0, 3.869, 4.788], [0.0, 7.738, 4.788], [-3.869, 3.869, 4.788], [-3.869, 7.738, 4.788], [-3.869, 11.608, 4.788], [-0.002, 1.936, 6.153], [0.009, 5.786, 6.164], [-0.005, 9.69, 6.163], [-3.865, 5.802, 6.152], [-3.865, 9.657, 6.16], [-3.88, 13.56, 6.163], [-1.936, 2.008, 7.526], [-5.803, 5.878, 7.514], [-1.93, 5.726, 7.524], [-5.805, 9.597, 7.519], [1.933, 5.805, 7.559], [-1.936, 9.672, 7.546], [1.926, 7.828, 8.859], [-1.982, 11.693, 8.836], [-5.795, 11.516, 8.85], [-1.885, 7.654, 8.84], [-1.959, 3.869, 9.038], [-5.788, 7.734, 9.021], [0.014, 7.772, 10.251], [-3.885, 11.583, 10.243], [3.783, 7.789, 10.318], [-0.161, 11.689, 10.318], [0.094, 3.787, 10.311], [-3.725, 7.665, 10.298], [0.775, 5.8, 11.556], [-4.646, 13.529, 11.573], [-3.099, 9.683, 11.582], [-0.782, 9.666, 11.615], [-3.897, 5.821, 11.817], [0.018, 1.914, 11.798], [-5.219, 8.234, 13.21], [-2.329, 3.471, 13.081], [-1.432, 7.052, 13.394], [-6.246, 11.482, 13.652], [-2.46, 12.253, 13.442], [2.317, 7.828, 13.689], [-3.63, 9.522, 16.082], [-0.943, 3.758, 16.122], [-5.344, 12.854, 16.642], [-0.371, 9.954, 15.582], [-6.82, 7.278, 15.964], [-1.998, 0.808, 17.627], [-3.744, 5.755, 15.668], [-1.022, 6.882, 17.133], [-6.48, 9.862, 17.781], [-2.118, 12.219, 17.634], [-4.355, 7.382, 18.614], [0.74, 5.303, 19.498], [-1.427, 9.406, 19.111], [-3.783, 14.561, 19.464], [-2.756, 3.911, 18.89], [-2.104, 6.524, 20.774], [-4.283, 11.014, 19.854], [1.074, 8.286, 21.004], [-5.377, 4.89, 21.143], [-0.016, 2.329, 20.754]]}, "structure_relaxed_in_r2scan": {"lattice_angstrom": [[3.869, 7.738, 0.0], [-7.738, 7.738, 0.0], [-0.617, -7.634, 37.457]], "species": ["Tl", "Tl", "Tl", "Tl", "Tl", "Tl", "Tl", "Tl", "Tl", "Tl", "Tl", "Tl", "Tl", "Tl", "P", "P", "P", "P", "Tl", "Al", "Al", "Al", "Al", "Al", "Al", "P", "P", "P", "P", "P", "P", "Al", "Al", "Al", "Al", "Al", "Al", "P", "P", "P", "P", "P", "P", "Al", "Al", "Al", "Al", "Al", "Al", "P", "P", "P", "P", "P", "P", "Al", "Al", "Al", "Al", "Al", "Al", "P", "P", "P", "P", "P", "P", "Al", "Al", "Al", "Al", "Al", "Al", "P", "P", "P", "P", "P", "P", "Al", "Al", "Al", "Al", "Al", "Al", "P", "P", "P", "P", "P", "P", "Al", "Al", "Al", "Al", "Al", "Al", "P", "P", "P", "P", "P", "P", "Al", "Al", "Al", "Al", "Al", "Al", "P", "P", "P", "P", "P", "P", "Tl", "Tl", "Tl", "Tl", "Tl", "Tl", "Tl", "Tl", "Tl", "Tl", "Tl", "Tl", "Tl", "Tl", "Tl", "Tl", "Tl", "Tl", "Tl", "Tl", "Tl", "Tl", "Tl", "Tl", "Tl", "Tl"], "cartesian_positions_angstrom": [[-4.939, 9.657, -15.067], [3.394, 8.058, -15.48], [-2.807, 5.24, -14.595], [-1.942, 11.318, -14.96], [0.34, 6.626, -14.727], [-0.074, 3.414, -14.444], [-5.447, 6.792, -13.455], [0.661, 9.636, -13.367], [-2.535, 8.435, -12.935], [-5.322, 11.355, -12.012], [3.447, 7.898, -12.146], [-1.776, 11.687, -11.599], [-1.728, 4.167, -11.486], [0.114, 6.936, -11.268], [-3.812, 9.392, -10.318], [0.074, 9.611, -10.312], [0.044, 2.178, -10.344], [-4.27, 13.485, -10.353], [-3.757, 6.586, -10.182], [-1.887, 9.622, -8.949], [-5.787, 9.662, -8.966], [-1.857, 1.941, -8.932], [1.689, 5.807, -8.773], [-2.383, 13.538, -8.914], [-1.194, 5.824, -8.766], [-1.899, 7.732, -7.507], [-5.843, 7.722, -7.562], [-1.946, 11.604, -7.593], [-1.91, 3.889, -7.555], [1.942, 7.783, -7.494], [-5.805, 11.557, -7.505], [-0.006, 0.004, -6.142], [0.001, 3.848, -6.149], [0.022, 7.758, -6.13], [0.001, 11.633, -6.194], [-3.88, 7.718, -6.177], [-3.861, 11.604, -6.166], [0.0, 1.935, -4.788], [0.0, 5.804, -4.788], [0.0, 9.673, -4.788], [-3.869, 5.804, -4.788], [-3.869, 9.673, -4.788], [-3.869, 13.542, -4.788], [-5.804, 5.804, -3.42], [-5.804, 9.673, -3.42], [1.935, 5.804, -3.42], [1.935, 9.673, -3.42], [-1.935, 5.804, -3.42], [-1.935, 9.673, -3.42], [-5.804, 7.738, -2.052], [-5.804, 11.608, -2.052], [1.935, 7.738, -2.052], [-1.935, 3.869, -2.052], [-1.935, 7.738, -2.052], [-1.935, 11.608, -2.052], [0.0, 11.608, -0.684], [-3.869, 7.738, -0.684], [-3.869, 11.608, -0.684], [0.0, 0.0, -0.684], [0.0, 3.869, -0.684], [0.0, 7.738, -0.684], [-3.869, 5.804, 0.684], [-3.869, 9.673, 0.684], [-3.869, 13.542, 0.684], [0.0, 1.935, 0.684], [0.0, 5.804, 0.684], [0.0, 9.673, 0.684], [1.935, 9.673, 2.052], [-1.935, 5.804, 2.052], [-1.935, 9.673, 2.052], [-1.935, 13.542, 2.052], [-5.804, 9.673, 2.052], [1.935, 5.804, 2.052], [-1.935, 3.869, 3.42], [-1.935, 7.738, 3.42], [-1.935, 11.608, 3.42], [-5.804, 7.738, 3.42], [-5.804, 11.608, 3.42], [1.935, 7.738, 3.42], [0.0, 0.0, 4.788], [0.0, 3.869, 4.788], [0.0, 7.738, 4.788], [-3.869, 3.869, 4.788], [-3.869, 7.738, 4.788], [-3.869, 11.608, 4.788], [-0.004, 1.936, 6.151], [0.008, 5.789, 6.163], [-0.003, 9.688, 6.165], [-3.864, 5.802, 6.152], [-3.864, 9.657, 6.16], [-3.876, 13.558, 6.16], [-1.933, 2.007, 7.529], [-5.801, 5.874, 7.513], [-1.931, 5.729, 7.524], [-5.807, 9.598, 7.514], [1.936, 5.802, 7.551], [-1.935, 9.67, 7.545], [1.937, 7.817, 8.849], [-1.979, 11.687, 8.83], [-5.794, 11.52, 8.839], [-1.892, 7.656, 8.838], [-1.948, 3.871, 9.028], [-5.786, 7.735, 9.002], [0.018, 7.771, 10.223], [-3.882, 11.57, 10.228], [3.796, 7.787, 10.308], [-0.144, 11.696, 10.295], [0.1, 3.78, 10.309], [-3.74, 7.675, 10.293], [0.791, 5.807, 11.53], [-4.66, 13.516, 11.544], [-3.068, 9.688, 11.579], [-0.769, 9.665, 11.566], [-3.92, 5.828, 11.795], [0.041, 1.906, 11.791], [-5.268, 8.205, 13.229], [-2.414, 3.464, 13.117], [-1.484, 7.103, 13.39], [-6.242, 11.511, 13.678], [-2.4, 12.264, 13.46], [2.314, 7.833, 13.709], [-3.683, 9.635, 16.062], [-0.946, 3.771, 16.176], [-5.395, 12.822, 16.772], [-0.365, 9.952, 15.721], [-6.89, 7.196, 15.993], [-1.994, 0.773, 17.673], [-3.728, 5.706, 15.744], [-1.047, 6.894, 17.122], [-6.492, 9.788, 17.765], [-2.081, 12.175, 17.617], [-4.371, 7.352, 18.617], [0.72, 5.318, 19.535], [-1.496, 9.364, 19.129], [-3.757, 14.511, 19.411], [-2.839, 3.844, 18.939], [-2.1, 6.519, 20.746], [-4.286, 11.08, 19.823], [1.129, 8.304, 20.959], [-5.362, 4.974, 21.103], [0.036, 2.324, 20.743]]}}], "notes_on_the_results": {"notes": ["in cells 1 and 2 the two interfaces together are rich in the semiconductor's anions, as the search could choose among a face's endings and add atoms; a real contact with fewer to draw on could have another barrier", "the search could add or remove atoms at the chemical potentials given, as if from a reservoir, and the interface energy includes what that gained; had the two crystals been their only source, with pure elements left over, the same cells would give 1.37 J/m², or less if those elements reacted in turn", "in cells 1 and 2 the thin contact has sheared, changed its structure or lost its order, as most atoms in its middle have left its crystal's sites, and the interface energy includes what that gained"]}, "run_times": ["structure search with the learned potential PET-MAD, 2 runs (94 to 141 atoms): 293 to 662 s each on 16 vCPUs (AMD EPYC, Intel Xeon).", "r²SCAN relaxation in our DFT code, 2 runs (94 to 141 atoms): 65 to 84 s each on 16 vCPUs (AMD EPYC).", "r²SCAN single point in our DFT code (94 atoms): 108 s on 16 vCPUs (AMD EPYC).", "r²SCAN single point in our DFT code (141 atoms): 132 s on 16 vCPUs (AMD EPYC)."]}